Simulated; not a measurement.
{"formula": "Ba2PdAg3In4", "space_group": "P-4m2", "property": "electric field gradients and quadrupole couplings", "method": {"name": "r²SCAN", "program": "our DFT code", "known_error": "In our tests on 74 crystals, 83 quadrupole couplings of various elements lay typically 10% from the measured ones, and within 25% four times in five, though small ones can be far off."}, "notes": ["The gradients are for atoms at rest. Vzz is the tensor's principal value of largest size. A coupling is the size of eQVzz/h, for the isotope's tabulated quadrupole moment Q (Stone, IAEA, INDC(NDS)-0833, 2021). A site's number counts its element's sites in the structure's order.", "Spin–orbit coupling is left out, which can move the gradients at and beside In. In our tests it moved some heavy elements' by next to nothing, and Bi's in Bi₂Se₃ by over half.", "The gradient at Pd is what is left of large parts that cancel. In our repeats of gradients over 0.3 × 10²¹ V/m² that passed our other checks, our DFT code's and VASP's sizes differed by over a quarter at 3 of 36 sites of Pd and 12 of 55 of Pt."], "caution": "Some of these results are doubtful; see the notes after them.", "values": {"sites": {"Ba": {"Vzz_1e21_V_per_m2": 0.7, "asymmetry": 0.75, "isotope": "137Ba", "quadrupole_coupling_size_MHz": 3.98, "highest_NQR_line_MHz": 2.17}, "Pd": {"Vzz_1e21_V_per_m2": 6.27, "asymmetry": 0.0, "isotope": "105Pd", "quadrupole_coupling_size_MHz": 100, "highest_NQR_line_MHz": 30.0}, "Ag1": {"Vzz_1e21_V_per_m2": 6.03, "asymmetry": 0.0}, "Ag2": {"Vzz_1e21_V_per_m2": -1.12, "asymmetry": 0.1}, "In1": {"Vzz_1e21_V_per_m2": -5.85, "asymmetry": 0.0, "Vzz_axis": "along c", "isotope": "115In", "quadrupole_coupling_size_MHz": 109, "highest_NQR_line_MHz": 18.2}, "In2": {"Vzz_1e21_V_per_m2": -6.88, "asymmetry": 0.0, "Vzz_axis": "along c", "isotope": "115In", "quadrupole_coupling_size_MHz": 128, "highest_NQR_line_MHz": 21.4}, "In3": {"Vzz_1e21_V_per_m2": -0.87, "asymmetry": 0.78, "Vzz_axis": "along c (towards a neighbouring Ag)", "isotope": "115In", "quadrupole_coupling_size_MHz": 16.3, "highest_NQR_line_MHz": 2.58}}}, "structure": {"cell": {"a": 4.85, "c": 11.283}, "sites": [["Ba", "2g", 0, 0.5, 0.2407], ["Pd", "1a", 0, 0, 0], ["Ag", "1b", 0.5, 0.5, 0], ["Ag", "2g", 0, 0.5, 0.6374], ["In", "1c", 0.5, 0.5, 0.5], ["In", "1d", 0, 0, 0.5], ["In", "2g", 0, 0.5, 0.8888]], "relaxed_in": "r²SCAN", "starting_structure": "a calculated one from the Alexandria database"}, "ground_state": {"method": "r²SCAN", "program": "our DFT code", "energy_above_hull_meV_per_atom": 42, "magnetic_order": "none"}, "notes_on_the_results": {"notes": ["At In1, a coarser mesh of k-points changes the gradient by 5%.", "At In3, a coarser mesh of k-points changes the gradient by 10%.", "By Löwdin's projections, In1's p orbital along the axis of Vzz holds 0.82 electrons, and the two across it 0.69 each on average; In2's p orbital along the axis of Vzz holds 0.84 electrons, and the two across it 0.69 each on average; In3's p orbital along the axis of Vzz holds 0.80 electrons, and the two across it 0.74 each on average. These counts move charge from anions to cations, so they compare only between sites with like neighbours, and to about 0.03 electron. In our tests an imbalance of under 0.2 electron followed the gradient poorly.", "At Ba, Pd, Ag1 and Ag2, a coarser mesh of k-points may change the gradient by up to a quarter, or by 0.04 × 10²¹ V/m² where it is small."]}, "run_times": {"this_property": ["Our DFT code, r²SCAN single point with electric field gradients, 2 runs (10 atoms): 15 s (726 k-points) and 29 s (1,440 k-points) on 16 vCPUs (AMD EPYC).", "Our DFT code, r²SCAN single point (10 atoms, 300 k-points): 42 s on 4 vCPUs (AMD EPYC).", "Together these used 15 vCPU-minutes."]}}